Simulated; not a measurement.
{"formula": "AlTi7N8", "space_group": "Fm-3m", "property": "dilute substitutional solute", "of": {"solute": "O", "on_the_site_of": "N"}, "method": {"name": "r²SCAN supercell, relaxed in a fixed cell and corrected for its strain", "program": "dft", "known_error": "In pure non-magnetic metals, plain r²SCAN missed 22 measured heats of solution by 0.13 eV on average and up to 0.5, 32 changes of volume by 0.6 Å³ and up to 3.8, with transition metals' the worst, and 18 bindings with a vacancy by 0.07 eV and up to 0.2, and all three heats at saturation were 0.3 to 0.7 eV too high; no compound was checked."}, "notes": ["One atom of O took the place of one of N in a supercell of 96 atoms that repeats every 10.3 Å, and the atoms were relaxed in the fixed cell. Each of two unlike sites was calculated.", "No site between the atoms was calculated. Each relaxation kept its starting symmetry, so a lower form with less would have been missed. Zero-point motion and the entropy of vibrations are left out.", "An element's sites are numbered in the order in which the structure lists them."], "structure": {"cell": {"a": 8.427}, "sites": [["Al", "4a", 0, 0, 0], ["Ti", "4b", 0.5, 0.5, 0.5], ["Ti", "24d", 0, 0.25, 0.25], ["N", "8c", 0.25, 0.25, 0.25], ["N", "24e", 0.2422, 0, 0]], "relaxed_in": "r²SCAN", "starting_structure": "an ordered model of a disordered alloy, made by putting other elements into a structure from the Materials Project or the Crystallography Open Database and relaxing it with the learned potential PET-OMat"}, "values": {"replaces": "N", "site": ["N", "24e", 0.2422, 0, 0], "heat_of_solution_from_its_element_eV": -4.56, "chemical_potential_of_the_replaced_atom_for_that_heat_from_its_element_eV": -2.84, "heat_of_solution_at_saturation_eV": 0.68, "change_of_volume_Å3_per_solute_atom": 0.8, "strongest_binding_with_a_neighbouring_vacancy_that_is_not_rare_at_that_chemical_potential_eV": -0.1, "that_vacancy_is_of": "N"}, "ground_state": {"method": "r²SCAN", "program": "dft", "energy_above_hull_meV_per_atom": 72, "magnetic_order": "none"}, "notes_on_the_results": {"notes": ["Its heat of solution on N2 is −4.56 eV, counted from O₂ molecules, so dissolving it gives off heat. That is for the growth of the host that favours the solute most, with a chemical potential, counted from the element at 0 K, of −2.84 eV for N, in equilibrium with solid TiN from the Materials Project and solid AlTi₄N₃ from the Materials Project. It would be −4.52 eV on N1. At saturation the heat on N2 is 0.68 eV, with chemical potentials, counted from the elements at 0 K, of −5.24 eV for O and −2.84 eV for N, in equilibrium with solid TiN from the Materials Project, solid Al₂O₃ from the Materials Project and solid AlTi₄N₃ from the Materials Project. The higher that is, the less dissolves there. The other elements' sites weren't calculated, and may be cheaper. The host lies 72 meV per atom above its competing phases, which set the chemical potentials. Its own atoms' are on average that much higher, and one element's may be several times that, which would shift the heats.", "Relaxing moves the nearest atoms: 1 Al by 0.03 Å outwards; 5 Ti by 0.09 Å outwards on average. By the cell's stress and the host's bulk modulus, each atom of O would swell the crystal by 0.8 Å³, or 9% of a mean atom's volume. No moment was put on the solute.", "Its binding energy with a vacancy of N1 at 2.98 Å is −0.10 eV, so they repel. There the O, which is on N2, hardly moves towards the empty site or away. With other neighbours it is 0.64 eV for Ti2 at 2.11 Å, 0.63 eV for Ti1 at 2.17 Å, 0.38 eV for Al at 2.04 Å and −0.03 eV for N2 at 3.07 Å, and no more for the rest. Each is counted from the solute and the vacancy in cells of their own, with every cell corrected for its strain. A lone vacancy takes 0.13 eV on N1, 0.53 eV on N2, 0.68 eV on Al, 1.29 eV on Ti1 and 1.98 eV on Ti2, in the growth for which the heat of solution is given. A kind that takes over 0.3 eV more than the cheapest is rare, and its binding doesn't count."]}, "run_times": {"this_property": ["Choice of a supercell: 2 s on 16 vCPUs (AMD EPYC).", "r²SCAN single point, 3 runs (16 atoms, 1,152 k-points): 58 to 66 s each on 4 vCPUs (AMD EPYC), summing to 3.0 min.", "r²SCAN single point, 26 runs: from 69 s (95 atoms, 3×3×3 k-mesh, spin-polarised) to 12 min (95 atoms, 192 k-points) on 16 vCPUs (AMD EPYC), summing to 1.8 h.", "r²SCAN relaxation in a fixed cell, 26 runs (3×3×3 k-mesh): from 43 s (96 atoms, 4 steps) to 4.2 min (95 atoms, 7 steps) on 16 vCPUs, summing to 51 min.", "Together these used 43 vCPU-hours.", "Its runs, timed or not, include those on the perfect crystal, but not any shared ones behind its elements' energies and its competing phases."]}}